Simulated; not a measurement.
{"formula": "TaB2", "space_group": "P6/mmm", "property": "the elastic constants, and the bulk, shear and Young's moduli, in a hybrid", "method": {"name": "small strains in a hybrid, starting from the crystal as relaxed in B3LYP", "program": "dft", "run_in": "B3LYP", "as_run": ["The DFT code strained the relaxed crystal in B3LYP. Its stresses are corrected for a coarse k-mesh by runs of r²SCAN. r²SCAN has next to no gap there, so that correction is rough. With unscreened exchange a metal's shear constants may be further off."], "in_general": "The crystal is strained slightly along each independent direction, in the hybrid that relaxed it and its own magnetic order. Each cell's atoms are relaxed on a coarse k-mesh, and r²SCAN's change of stress on a fine one corrects for that, except in a magnetic or correlated insulator, or where a strain nearly closes r²SCAN's gap. The moduli are Hill's means at 0 K. The DFT code relaxes the crystal and each strained cell's atoms, and gives the stresses. Our own scripts combine them and fit the constants."}, "caution": "Some of these results are doubtful; see the notes after them.", "values": {"bulk_modulus_in_GPa": 304, "shear_modulus_in_GPa": 185, "Young's_modulus_in_GPa": 462}, "structure": {"cell": {"a": 3.099, "c": 3.348}, "sites": [["Ta", "1a", 0, 0, 0], ["B", "2d", "1/3", "2/3", 0.5]], "relaxed_in": "B3LYP", "starting_structure": "a measured one from the Crystallography Open Database"}, "notes_on_the_results": {"notes": ["The DFT code strained the relaxed crystal in B3LYP. Its stresses are corrected for a coarse k-mesh by runs of r²SCAN. r²SCAN has next to no gap there, so that correction is rough. With unscreened exchange a metal's shear constants may be further off.", "Elastic constants in GPa (atoms relaxed under strains of about 2%, x along a and y in the plane of a and b): C₁₁ = 596, C₁₂ = 137, C₁₃ = 216, C₃₃ = 422, C₄₄ = 188.", "A polycrystal, by Hill's mean: bulk modulus 304 GPa, shear modulus 185 GPa, Young's modulus 462 GPa, Poisson's ratio 0.25.", "With 1,210 k-points on the coarse mesh in place of 900, the bulk and shear moduli are 305 and 186 GPa, and single strains' stiffnesses move by up to 12%.", "Held at the hybrid's lattice and not its own, and with its atoms relaxed, r²SCAN gives a bulk modulus of 294 GPa and a shear modulus of 192 GPa."], "on_the_method": {"caveats": ["With 1,210 k-points on the coarse mesh in place of 900, the bulk and shear moduli are 305 and 186 GPa, and single strains' stiffnesses move by up to 12%."]}}, "run_times": {"this_calculation": ["r²SCAN relaxation in a fixed cell for the elastic constants, 5 runs (3 atoms, 12,672 k-points): from 2 s (1 step) to 24 s (3 steps) on 16 vCPUs (AMD EPYC), summing to 46 s.", "B3LYP relaxation in a fixed cell for the elastic constants, 4 runs (3 atoms, 900 k-points): from 21 s (1 step) to 78 s (3 steps) on 16 vCPUs (AMD EPYC), summing to 3.0 min.", "r²SCAN single point for the elastic constants, 10 runs (3 atoms): from 1 s (900 k-points) to 4 s (1,210 k-points) on 4 vCPUs, summing to 26 s.", "r²SCAN single point for the elastic constants, 2 runs (3 atoms, 12,672 k-points): 5 to 8 s each on 16 vCPUs (AMD EPYC).", "B3LYP single point for the elastic constants, 4 runs (3 atoms, 1,210 k-points): 26 to 50 s each on 16 vCPUs, summing to 2.5 min.", "Together these used 1.8 vCPU-hours."]}}